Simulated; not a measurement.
{"film": "amorphous In–Ga–Zn oxide (In:Ga:Zn = 1:1:4)", "defect": "an oxygen vacancy", "method": "Plane-wave PAW DFT in VASP 6.6.1, with the potentials In_d, Ga_d_GW, Zn, O and H, at 450 eV, in a periodic amorphous cell of about 72 metal atoms, made self-consistent at the one k-point (¼, ¼, ¼). Each run begins with a rough one in PBEsol, which in a charged cell gives a BRMIX warning, as it starts from neutral atoms. Every run is a single point at a structure that r²SCAN relaxed in our DFT code, in a cell that a learned potential had quenched. A defect's structure is a minimum from a search about one site. It needn't be the lowest there, nor its charge the stable one. The cell has one defect for about 100 O, and a uniform background cancels any charge. Its O are matched to the perfect film's by the least movement, which also names any vacant site, and a distance from the defect is from the nearest of that site and its H. The O K edge is the absorption of X-rays by one O's 1s electron, in the dipole approximation, as the mean of three polarisations. The cell is made self-consistent, without spin, with a whole 1s electron or half of one taken from that O and from the cell, in the meta-GGA r²SCAN or LAK. With that density held, the empty levels are found at four special k-points. A line's energy is its level, plus the cost in total energy of the whole hole in the same functional, plus one constant for each method, which puts crystalline ZnO's highest peak at 537.6 eV, the median of seven published spectra, which span 1.1 eV. Lines are Gaussians, 1 eV wide at half height, and there are no vibrations or excitations of a second electron. Everything is for 528 to 548 eV. The edge is where the cross-section first reaches 0.25 Mb, the mean energy is weighted by it, and a peak is a maximum that stands out by 3% of the highest. An initial-state shift is the depth of r²SCAN's 1s level with no hole, less the mean in the perfect cell. For that, the levels of the half of the atoms that lie furthest from the defect are aligned with the perfect cell's. The O is the hydroxyl's, or at a vacancy the one within 4 Å whose level the vacancy changes most, up or down. It's compared with the O at the same site of the perfect film. A film's spectrum would be the mean over all its O. The initial-state shifts aren't corrected for the charged defect's periodic images or background. In, Ga and Zn count as bonded to O within 2.65, 2.35 and 2.5 Å, and to H within 2.45, 2.2 and 2.25, and H to O within 1.3.", "film's_making": "The film is modelled by 6 cubic, periodic and stoichiometric cells of 156 atoms, with no surface and no hydrogen of their own. A learned potential cooled each from a melt, at 10 K/ps from 1,900 to 700 K, at no pressure. 2 more of this film's cells were dropped for beginning to crystallise. r²SCAN relaxed the cells to zero pressure, though a cube keeps a shear stress of about 1 GPa, and aged them: it put a vacancy (neutral, and +2) or a proton at each O, or a hydride beside each metal atom, relaxed, undid that and relaxed again, and kept any form that was over 0.04 eV lower with no O–O or metal–metal bond. A wider search can still find lower ones. A sputtered or ALD film isn't made so, and its structure may differ.", "known_errors": "At three sites in r²SCAN with a whole hole, a 3×3×3 mesh in place of the four k-points changed the cross-section by 1% on average, and moved the edge and peaks by at most 0.1 eV, though a faint peak can come or go. No larger cell was tried, and no second code has repeated a spectrum.", "lab_check": "Six measured peaks of crystalline β-Ga₂O₃, In₂O₃ and Mg(OH)₂ were compared with our nearest ones. On the scale that we had fixed beforehand, from the highest peaks of ZnO and MgO, r²SCAN's with a whole hole were 1.0 eV off on average, or 30% of the peaks' spacing, which misses our bar of 15%. That matched different peaks of MgO, so after seeing the spectra we set the scale here on ZnO alone. On it the miss is 0.5 eV (15%) with a whole hole in either functional, which is no fresh test. Half a hole does as well on the oxides, but gives no separate first peak in the hydroxide. The heights weren't checked, and we found no measured spectrum of a film like these or of a defect.", "series": "O K edges: oxygen vacancies in amorphous In–Ga–Zn oxide (In:Ga:Zn = 1:1:4)", "cell": {"name": "cell 6, site 102", "atoms_with_no_defect": "In12 Ga12 Zn48 O84", "side_Å": 12.51, "film's_density_g/cm³": 5.7}, "charge": "+2", "metals_about_the_vacant_site_in_the_perfect_film": "Zn4", "atoms_within_4_Å_of_the_defect_or_described_below,_by_their_numbers_in_this_cell,_xyz_in_Å": "the vacant site: 0.00 0.00 0.00; Zn 60: -1.54 -0.58 0.93; Zn 39: -0.24 1.95 0.56; O 146: -1.35 -1.21 -0.97; Zn 69: -0.89 0.39 -1.96; O 134: -0.72 0.74 2.09; Zn 71: 2.13 -1.24 -0.15; O 80: -0.02 2.22 -1.57; O 92: 2.91 0.46 -0.24; O 113: 1.28 2.87 1.21; O 149: -1.91 -2.41 1.43; O 150: -1.96 2.80 0.30; O 78: 2.10 -2.36 1.35; Zn 48: -1.49 -3.08 -0.34; O 119: -2.88 0.86 -1.73; O 74: 2.21 -1.98 -1.88; O 129: 0.20 0.14 -3.52; O 147: -3.35 0.33 1.18; Ga 15: -3.37 1.67 -0.09; O 142: 1.59 0.43 3.39; Zn 67: 1.68 -1.67 3.07; Zn 54: 1.14 1.91 -3.19; Ga 21: 1.82 2.14 2.78; Zn 52: -2.59 1.23 2.75; Zn 32: -3.36 -1.17 -1.78; Zn 43: 0.56 -3.13 -2.40", "about_this_form": ["The film doesn't go back once this defect is undone, so its changes include a lasting rearrangement."], "O": "atom 146", "is": "the most changed O within 4 Å", "neighbours_(and_how_many_O_each_metal_has)": "Zn at 1.94 Å (4 O), Zn at 1.98 Å (4 O), Zn at 2.01 Å (4 O), Zn at 2.17 Å (5 O)", "from_the_defect_Å": 2.06, "in_the_perfect_film": "Zn at 1.93 Å (4 O), Zn at 1.99 Å (4 O), Zn at 2.00 Å (4 O), Zn at 2.05 Å (4 O)", "moved_from_there_Å": 1.22, "initial-state_shift_in_r²SCAN_eV": 0.26, "of_which_the_change_from_the_perfect_film_eV": 0.77, "absorption_in_the_perfect_film": {"cross-section_in_Mb_at_every_0.5_eV_from_528_eV": {"r²SCAN, whole hole": "0.00 0.00 0.00 0.00 0.00 0.02 0.05 0.11 0.18 0.29 0.45 0.63 0.83 0.91 0.89 1.00 1.22 1.25 1.10 0.96 0.85 0.82 0.74 0.60 0.46 0.36 0.31 0.30 0.34 0.40 0.40 0.34 0.31 0.31 0.33 0.33 0.33 0.34 0.34 0.34 0.36", "r²SCAN, half a hole": "0.00 0.00 0.00 0.01 0.02 0.05 0.09 0.14 0.21 0.30 0.40 0.52 0.67 0.74 0.81 1.02 1.27 1.34 1.31 1.24 1.17 1.14 1.06 0.86 0.63 0.49 0.43 0.45 0.52 0.54 0.47 0.39 0.38 0.39 0.40 0.39 0.39 0.38 0.38 0.40 0.40", "LAK, whole hole": "0.00 0.00 0.00 0.00 0.01 0.02 0.06 0.12 0.19 0.30 0.45 0.64 0.84 0.90 0.87 0.99 1.19 1.19 1.07 0.93 0.82 0.79 0.71 0.57 0.44 0.35 0.30 0.29 0.33 0.38 0.38 0.33 0.30 0.30 0.32 0.32 0.32 0.33 0.33 0.33 0.35"}, "peaks_in_eV_(and_Mb)": {"r²SCAN, whole hole": "536.3 (1.28), 542.7 (0.41)", "r²SCAN, half a hole": "536.5 (1.34), 542.3 (0.54)", "LAK, whole hole": "536.2 (1.23), 542.7 (0.39)"}, "edge_eV": {"r²SCAN, whole hole": 532.34, "r²SCAN, half a hole": 532.22, "LAK, whole hole": 532.3}, "mean_energy_eV": {"r²SCAN, whole hole": 538.47, "r²SCAN, half a hole": 538.8, "LAK, whole hole": 538.41}}, "absorption_with_the_defect": {"cross-section_in_Mb_at_every_0.5_eV_from_528_eV": {"r²SCAN, whole hole": "0.00 0.00 0.00 0.00 0.01 0.07 0.15 0.25 0.39 0.59 0.79 0.85 0.84 0.95 1.06 1.08 0.92 0.70 0.56 0.50 0.42 0.37 0.41 0.44 0.43 0.43 0.45 0.48 0.51 0.54 0.56 0.58 0.57 0.51 0.44 0.37 0.33 0.35 0.40 0.45 0.48", "r²SCAN, half a hole": "0.00 0.00 0.00 0.01 0.04 0.11 0.22 0.32 0.42 0.60 0.74 0.76 0.85 1.03 1.21 1.27 1.14 0.92 0.78 0.62 0.51 0.51 0.53 0.52 0.51 0.50 0.52 0.54 0.56 0.62 0.69 0.73 0.67 0.59 0.50 0.42 0.41 0.43 0.47 0.54 0.56", "LAK, whole hole": "0.00 0.00 0.00 0.00 0.03 0.10 0.17 0.26 0.43 0.64 0.79 0.81 0.83 0.95 1.03 1.01 0.85 0.64 0.52 0.47 0.39 0.36 0.39 0.42 0.42 0.41 0.42 0.46 0.49 0.52 0.55 0.57 0.57 0.50 0.42 0.36 0.33 0.36 0.40 0.44 0.47"}, "peaks_in_eV_(and_Mb)": {"r²SCAN, whole hole": "535.3 (1.09), 543.7 (0.58)", "r²SCAN, half a hole": "535.4 (1.27), 543.4 (0.73)", "LAK, whole hole": "535.2 (1.04), 543.7 (0.58)"}, "edge_eV": {"r²SCAN, whole hole": 531.51, "r²SCAN, half a hole": 531.13, "LAK, whole hole": 531.44}, "mean_energy_eV": {"r²SCAN, whole hole": 538.66, "r²SCAN, half a hole": 538.78, "LAK, whole hole": 538.6}}, "change_from_the_perfect_film_eV": {"edge": {"r²SCAN, whole hole": -0.82, "r²SCAN, half a hole": -1.09, "LAK, whole hole": -0.86}, "mean energy": {"r²SCAN, whole hole": 0.19, "r²SCAN, half a hole": -0.02, "LAK, whole hole": 0.18}}, "run_times": ["r²SCAN ground state, with core levels and field gradients, in VASP, 2 runs (155 to 156 atoms): 666 to 728 s each on 16 vCPUs (AMD EPYC, Intel Xeon).", "r²SCAN single point with a core hole, and its absorption at that density, in VASP, 2 runs (155 to 156 atoms): 1,551 to 1,841 s each on 16 vCPUs (Intel Xeon).", "r²SCAN single point with half a core hole, and its absorption at that density, in VASP, 2 runs (155 to 156 atoms): 2,025 to 2,516 s each on 16 vCPUs (AMD EPYC).", "LAK single point with a core hole, and its absorption at that density, in VASP, 2 runs (155 to 156 atoms): 1,384 to 1,725 s each on 16 vCPUs (Intel Xeon).", "LAK ground state, with core levels and field gradients, in VASP, 2 runs (155 to 156 atoms): 534 to 690 s each on 16 vCPUs (AMD EPYC, Intel Xeon)."]}